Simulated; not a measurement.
{"formula": "AgAuAl2O4", "space_group": "P-6m2", "property": "infrared spectrum", "method": {"name": "r²SCAN, from the harmonic vibrations at Γ and the Born charges", "program": "dft", "known_error": "In our tests of r²SCAN on 200 measured infrared and Raman lines of 41 crystals, half of the frequencies were within 1.6% and nine in ten within 7%, soft ones worst, but no intensity was compared with a measurement."}, "notes": ["By symmetry, the optical modes are 3A1′ + 3E″, seen in Raman spectra alone; 4A2″, seen in infrared spectra alone; and 4E′, seen in both Raman and infrared spectra.", "Only a few kinds of bond are examined in naming a mode's motion, so it may also stretch others.", "The lines are at their harmonic, transverse frequencies. Stability away from Γ wasn't calculated. Intensities are areas, averaged over directions and for a mole of the formula as it's written. A relative one has the largest as 100, and is null where symmetry forbids the line. Brackets give the direction of the field that is absorbed. Only the main shares of the kinetic energy are given.", "The values leave out spin–orbit coupling.", "The remaining notes are on the crystal's structure and ground state.", "r²SCAN puts Cu's and Ag's filled d levels too high, so such a compound's gap is typically 0.8 to 1.5 eV too narrow, and can close."], "values": {"infrared_active_lines": 8, "strongest_line_cm-1": 486, "its_intensity_km_per_mol": 3260, "total_intensity_km_per_mol": 5754, "highest_polar_longitudinal_frequency_cm-1": 818, "lines": [{"frequency_cm-1": 58, "symmetry": "E′ (⊥ c)", "relative_intensity": 0, "raman_active": true, "kinetic_energy": "Ag 65%, Au 34%"}, {"frequency_cm-1": 59, "symmetry": "E″", "relative_intensity": null, "raman_active": true, "kinetic_energy": "O 53%, Al 47%"}, {"frequency_cm-1": 110, "symmetry": "E′ (⊥ c)", "relative_intensity": 0, "raman_active": true, "kinetic_energy": "Al 37%, O 35%, Au 19%"}, {"frequency_cm-1": 173, "symmetry": "A2″ (∥ c)", "relative_intensity": 0, "raman_active": false, "kinetic_energy": "Ag 52%, Au 43%"}, {"frequency_cm-1": 297, "symmetry": "A1′", "relative_intensity": null, "raman_active": true, "kinetic_energy": "Al 56%, O 44%"}, {"frequency_cm-1": 365, "symmetry": "A2″ (∥ c)", "relative_intensity": 3, "raman_active": false, "kinetic_energy": "Al 39%, O 31%, Ag 21%"}, {"frequency_cm-1": 414, "symmetry": "E″", "relative_intensity": null, "raman_active": true, "kinetic_energy": "O 99%", "motion": "stretches Al–O"}, {"frequency_cm-1": 424, "symmetry": "E′ (⊥ c)", "relative_intensity": 2, "raman_active": true, "kinetic_energy": "O 98%", "motion": "stretches Al–O"}, {"frequency_cm-1": 479, "symmetry": "E″", "relative_intensity": null, "raman_active": true, "kinetic_energy": "Al 52%, O 48%", "motion": "stretches Al–O"}, {"frequency_cm-1": 486, "symmetry": "E′ (⊥ c)", "relative_intensity": 100, "raman_active": true, "kinetic_energy": "O 51%, Al 49%", "motion": "stretches Al–O"}, {"frequency_cm-1": 642, "symmetry": "A2″ (∥ c)", "relative_intensity": 71, "raman_active": false, "kinetic_energy": "O 53%, Al 47%", "motion": "stretches Al–O"}, {"frequency_cm-1": 713, "symmetry": "A1′", "relative_intensity": null, "raman_active": true, "kinetic_energy": "O 100%"}, {"frequency_cm-1": 743, "symmetry": "A2″ (∥ c)", "relative_intensity": 0, "raman_active": false, "kinetic_energy": "O 97%"}, {"frequency_cm-1": 802, "symmetry": "A1′", "relative_intensity": null, "raman_active": true, "kinetic_energy": "O 56%, Al 44%", "motion": "stretches Al–O"}]}, "structure": {"cell": {"a": 2.89, "c": 12.245}, "sites": [["Ag", "1a", 0, 0, 0], ["Au", "1d", "1/3", "2/3", 0.5], ["Al", "2i", "2/3", "1/3", 0.2501], ["O", "2g", 0, 0, 0.1723], ["O", "2h", "1/3", "2/3", 0.3273]], "relaxed_in": "r²SCAN", "starting_structure": "a calculated one from the Open Quantum Materials Database"}, "ground_state": {"method": "r²SCAN", "program": "dft", "energy_above_hull_meV_per_atom": 11, "magnetic_order": "none"}, "notes_on_the_results": {"notes": ["The Born charges, as means over directions and each element's atoms, are 1.20 for Ag, 1.25 for Au, 3.15 for Al and −2.18 for O. A line's dipole needn't follow from the mean Born charges, since their principal values run from 0.86 to 1.86 for Ag and from 0.89 to 1.97 for Au."]}, "run_times": {"this_property": ["r²SCAN DFPT Γ-point phonons, permittivity and Born charges with their ground state (8 atoms, 243 k-points, further k-points of its own for the field's response): 18 s on 16 vCPUs (AMD EPYC)."]}}